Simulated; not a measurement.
{"formula": "Na2CoF4", "space_group": "Pbam", "property": "electric field gradients and quadrupole couplings", "method": {"name": "r²SCAN+U (U = 2.3 eV on Co)", "program": "dft", "known_error": "In our tests on 74 crystals, none a known magnet or with a U, 83 quadrupole couplings lay typically 10% from the measured ones, but small ones can be far off, and in four salts with nearly degenerate d orbitals Fe's Mössbauer splittings were mostly 1.6 to 3 times too large."}, "notes": ["The gradients are for atoms at rest. Vzz is the tensor's principal value of largest size. A coupling is the size of eQVzz/h, for the isotope's tabulated quadrupole moment Q (Stone, IAEA, INDC(NDS)-0833, 2021). A site's number counts its element's sites in the structure's order.", "The gradients are those of the magnetic state, whose order, uneven filling of the orbitals or slight distortion can give a site a gradient or an asymmetry that the structure's symmetry forbids. Where it makes a site's atoms differ, the largest is given. An NQR line leaves out the hyperfine field of that order, which would split it.", "The remaining notes are on the crystal's structure and ground state.", "In our tests on five chlorides and bromides, the gap in r²SCAN with a U was up to 1.5 eV too narrow. We have tested no fluoride, whose gap may be several eV too narrow.", "r²SCAN+U can choose the wrong magnetic order, or give one to a crystal that really has none."], "caution": "Some of these results are doubtful; see the notes after them.", "structure": {"cell": {"a": 5.561, "b": 9.491, "c": 3.185}, "sites": [["Na", "4g", 0.0696, 0.319, 0], ["Co", "2b", 0, 0, 0.5], ["F", "4g", 0.2304, 0.0436, 0], ["F", "4h", 0.1369, 0.8051, 0.5]], "relaxed_in": "r²SCAN+U (U = 2.3 eV on Co)", "starting_structure": "a guess, made by putting other elements into another crystal's structure, and relaxing or resizing it with learned potentials"}, "values": {"sites": {"Na": {"Vzz_1e21_V_per_m2": -0.68, "asymmetry": 0.86, "Vzz_axis": "at 47° to its shortest bond (to F)", "isotope": "23Na", "quadrupole_coupling_size_MHz": 1.71, "highest_NQR_line_MHz": 0.956}, "Co": {"Vzz_1e21_V_per_m2": 8.95, "asymmetry": 0.68, "isotope": "59Co", "quadrupole_coupling_size_MHz": 90.9, "highest_NQR_line_MHz": 18.5}, "F1": {"Vzz_1e21_V_per_m2": -4.11, "asymmetry": 0.67}, "F2": {"Vzz_1e21_V_per_m2": 4.27, "asymmetry": 0.29}}}, "ground_state": {"method": "r²SCAN+U", "program": "dft", "energy_above_hull_meV_per_atom": 0, "magnetic_order": "antiferromagnetic", "kind_of_order_is_decided_in_this_method": false}, "notes_on_the_results": {"notes": ["Where the asymmetry is near 1, Vzz's sign and axis say little.", "The remaining notes are on the crystal's structure and ground state.", "The magnetic order is undecided, since the lowest states are too close to rank with confidence.", "The electrons with a U may settle in several states, and this is the lowest that a search found in this cell."]}, "run_times": {"this_property": ["r²SCAN+U single point with electric field gradients (14 atoms, 216 k-points, spin-polarised): 11 s on 16 vCPUs (AMD EPYC)."]}}